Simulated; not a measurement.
{"property": "energy of a planar fault", "host": "IrAl", "host_structure": "B2", "fault": "antiphase boundary on (1 1 0), with a shift of 1/2[1 -1 1]", "series": ["The antiphase boundary on (1 1 0), with a shift of 1/2[1 -1 1] in B2 crystals", "Planar faults in B2 IrAl"], "definition": "The energy is the excess over the perfect crystal, for each unit of the fault's area. As it relaxed, its two sides moved 0.7 Å sideways from the ideal structure's.", "method": "r²SCAN, with plane waves and PAW, in a periodic cell of 22 atoms with no vacuum, and one fault in its 23 Å. The learned potential PET-MAD relaxed 4 shaken starts, and 4 in cells doubled in the plane. r²SCAN relaxed the ideal structure, the potential's lowest and a shake of the best, with the atoms and the cell's third vector free. No atom was added or removed. The plane waves faded out smoothly about a cutoff of 570 eV, with Gaussian smearing of 0.2 eV, and energies are taken to zero width. It was relaxed on 14×10×2 (generalised) k-points, and its energy is on 27×19×4 (generalised). The DFT code's search for lower electronic states ran on each final structure, and included magnetic ones. PBEsol, RPBE and LDA repeated it as single points on r²SCAN's structures, at 330, 330 and 330 eV. The structures were scaled by 0.999 for PBEsol, 1.013 for RPBE and 0.992 for LDA, which brings the pure host to that functional's own volume. There is no spin–orbit coupling, and no vibration or temperature. Neighbours are listed out to 3.16 Å, or to 1.22 times the nearest one's distance if that is more.", "known_errors": "This method missed its check against measurements. On 15 faults in eight ordered metals the median error was 41% (57 mJ/m²), 13 were too high, seven of them twofold or more, and only 52 of 75 pairs were in the right order. Cells half as long again moved 14 faults' energies by 1.2 mJ/m² (0.5%) on average, and at most by 9 (2.5%). A search with about three times the starts changed none of 19 boundaries drawn at random. A metal's expansion is an estimate, corrected by the finer mesh's stress and a guessed stiffness, and can differ by 0.05 Å from its relaxed structure's.", "fault_energy_mJ_per_m2": {"r2SCAN": 576, "PBEsol": 525, "RPBE": 437, "LDA": 518}, "agreement": "The methods agree on the sign. They span 139, or 27% of their mean size.", "at_the_fault_r2SCAN": {"energy_for_each_cell_of_the_plane_meV": 455.8, "area_of_that_cell_ang2": 12.67, "on_the_coarser_mesh_mJ_per_m2": 562, "expansion_along_the_normal_ang": 0.19, "nearest_inequivalent_atoms": [{"element": "Al", "height_ang": -5.42, "neighbours_ang": "2 Ir at 2.547, 4 Ir at 2.593, 2 Ir at 2.616, 3 Al at 2.993, 1 Al at 2.999, 1 Al at 3.005, 1 Al at 3.018", "bader_charge_e": 2.33}, {"element": "Ir", "height_ang": -3.35, "neighbours_ang": "2 Al at 2.547, 2 Al at 2.590, 2 Al at 2.597, 2 Al at 2.670, 1 Ir at 2.917, 1 Ir at 2.967, 3 Ir at 2.994, 1 Ir at 3.076", "bader_charge_e": -2.28}, {"element": "Al", "height_ang": -3.28, "neighbours_ang": "2 Ir at 2.535, 2 Ir at 2.590, 2 Ir at 2.597, 2 Ir at 2.641, 1 Al at 2.950, 2 Al at 2.994, 1 Al at 2.999, 1 Al at 3.018, 1 Al at 3.061", "bader_charge_e": 2.32}, {"element": "Al", "height_ang": -1.15, "neighbours_ang": "1 Ir at 2.554, 2 Ir at 2.563, 2 Ir at 2.625, 2 Ir at 2.670, 2 Al at 2.826, 1 Al at 2.950, 2 Al at 2.994, 1 Al at 3.061", "bader_charge_e": 2.23}, {"element": "Al", "height_ang": 1.06, "neighbours_ang": "1 Ir at 2.554, 2 Ir at 2.563, 2 Ir at 2.625, 2 Ir at 2.670, 2 Al at 2.826, 1 Al at 2.950, 2 Al at 2.994, 1 Al at 3.061", "bader_charge_e": 2.23}, {"element": "Ir", "height_ang": 1.15, "neighbours_ang": "2 Al at 2.535, 1 Al at 2.554, 2 Al at 2.563, 2 Al at 2.625, 1 Ir at 2.917, 4 Ir at 2.994, 1 Ir at 3.076", "bader_charge_e": -2.39}, {"element": "Al", "height_ang": 3.19, "neighbours_ang": "2 Ir at 2.535, 2 Ir at 2.590, 2 Ir at 2.597, 2 Ir at 2.641, 1 Al at 2.950, 2 Al at 2.994, 1 Al at 2.999, 1 Al at 3.018, 1 Al at 3.061", "bader_charge_e": 2.32}, {"element": "Ir", "height_ang": 3.26, "neighbours_ang": "2 Al at 2.547, 2 Al at 2.590, 2 Al at 2.597, 2 Al at 2.670, 1 Ir at 2.917, 1 Ir at 2.967, 3 Ir at 2.994, 1 Ir at 3.076", "bader_charge_e": -2.28}, {"element": "Al", "height_ang": 5.33, "neighbours_ang": "2 Ir at 2.547, 4 Ir at 2.593, 2 Ir at 2.616, 3 Al at 2.993, 1 Al at 2.999, 1 Al at 3.005, 1 Al at 3.018", "bader_charge_e": 2.33}, {"element": "Ir", "height_ang": 5.36, "neighbours_ang": "2 Al at 2.567, 4 Al at 2.593, 2 Al at 2.641, 1 Ir at 2.967, 1 Ir at 2.980, 4 Ir at 2.994", "bader_charge_e": -2.27}]}, "starts_on_the_coarser_mesh_r2SCAN": [{"start": "the ideal structure", "atoms": 22, "energy_mJ_per_m2": 1433, "sideways_move_from_the_ideal_ang": 0.0}, {"start": "the potential's lowest", "atoms": 22, "energy_mJ_per_m2": 562, "sideways_move_from_the_ideal_ang": 0.73, "ended": "as the one given"}, {"start": "a shake of the best", "atoms": 22, "energy_mJ_per_m2": 562, "sideways_move_from_the_ideal_ang": 0.73}], "perfect_crystal_r2SCAN": {"space_group": "Pm-3m (221)", "unstrained_cell_to_which_the_indices_refer": {"a_ang": 2.994, "b_ang": 2.994, "c_ang": 2.994, "alpha": 90.0, "beta": 90.0, "gamma": 90.0}, "bulk_modulus_at_fixed_shape_and_sites_GPa": 250, "atoms": [{"element": "Ir", "neighbours_ang": "8 Al at 2.593, 6 Ir at 2.994", "bader_charge_e": -2.33}, {"element": "Al", "neighbours_ang": "8 Ir at 2.593, 6 Al at 2.994", "bader_charge_e": 2.33}]}, "structure_r2SCAN": {"space_group": "C2/m (12)", "cell_ang": [[2.994, 0.0, 0.0], [0.0, 4.234, 0.0], [-1.497, 0.723, 23.471]], "atoms_ang": ["Ir 0.004 1.730 0.927", "Al 1.500 -0.388 0.935", "Ir 0.004 -0.392 3.035", "Al 1.500 1.724 3.057", "Ir 0.004 1.715 5.142", "Al 1.500 -0.403 5.180", "Ir 0.004 -0.422 7.241", "Al 1.500 1.700 7.318", "Ir 0.004 1.583 9.360", "Al 1.500 -0.496 9.450", "Ir 1.500 2.608 11.742", "Al 0.004 0.453 11.651", "Ir 1.500 0.378 13.860", "Al 0.004 2.491 13.784", "Ir 1.500 2.476 15.959", "Al 0.004 0.360 15.921", "Ir 1.500 0.349 18.067", "Al 0.004 2.467 18.044", "Ir 1.500 2.461 20.175", "Al 0.004 0.344 20.167", "Ir 1.500 0.340 22.286", "Al 0.004 2.457 22.286"]}, "run_times": ["r²SCAN relaxation of the perfect crystal, in the DFT code (2 atoms): 17 s on 8 vCPUs (AMD EPYC).", "a search of a boundary's structures on the learned potential PET-MAD (22 atoms): 32 s on 16 vCPUs (AMD EPYC).", "r²SCAN relaxation of a fault, with single points of it and of the perfect crystal, in the DFT code (22 atoms): 722 s on 16 vCPUs (AMD EPYC).", "PBEsol search for the perfect crystal's volume, in the DFT code (2 atoms): 5 s on 8 vCPUs (AMD EPYC).", "PBEsol single points on r²SCAN's structures, in the DFT code (22 atoms): 112 s on 16 vCPUs (AMD EPYC).", "RPBE search for the perfect crystal's volume, in the DFT code (2 atoms): 6 s on 8 vCPUs (AMD EPYC).", "RPBE single points on r²SCAN's structures, in the DFT code (22 atoms): 134 s on 16 vCPUs (AMD EPYC).", "LDA search for the perfect crystal's volume, in the DFT code (2 atoms): 5 s on 8 vCPUs (AMD EPYC).", "LDA single points on r²SCAN's structures, in the DFT code (22 atoms): 111 s on 16 vCPUs (AMD EPYC)."]}